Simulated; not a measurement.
{"formula": "BaPt2SnBi", "space_group": "P2_1/m", "property": "orbital make-up of the electronic states", "method": {"name": "r²SCAN+rVV10, with Löwdin's projections of the states", "program": "our DFT code", "known_error": "In our tests on 61 crystals, our DFT code and VASP agreed within 0.05 eV on a centre and 1 point on a share nine times in ten, but another choice of orbitals often changes a share by 10 to 60% of itself, and typically moves a centre by 0.1 eV, or by 0.3 for an early metal's d and 0.7 for a metal's p."}, "notes": ["Our DFT code projects the states on free atoms' orbitals, made orthogonal by Löwdin's method, and our own script averages over energy, so counts and shares are approximate.", "A shell's centre is the mean energy of the middle 80% of its filled states, over all its element's atoms, and its marks are the means around their 10% and 90% points. Its count includes its share of the bonds, so a formally empty shell has one too.", "Energies are from the Fermi level, and states are counted down to −12 eV, or −17 for Ba 5p, Sn 5s, Sn 5p, Bi 6s and Bi 6p. A shell may have gaps between its marks, so its centre is a mean and needn't be a level. Weight in a distant band can pull a mark far out, and the centre too.", "Densities of states are of both spins, and are converged to about 5%, except beside narrow peaks and in dips. Those at the Fermi level are averaged over about 0.1 eV, so beside a steep edge they take in its tail.", "The rest of the states lies in shells that aren't named, such as most elements' outer s, or in no orbital, as between the atoms. Most metals' empty p shells aren't projected on, so their neighbours' counts and shares take in part of that weight.", "The empty d shell of Ba is projected on for the shares, and not for the counts.", "The d shell of Ba is wide enough to take in part of the neighbours' states, so its weight at the Fermi level can be too high.", "These states are calculated without spin–orbit coupling, which would split Ba 5p, Bi 6p, Pt 5d and Sn 5p."], "values": {"filled_shells": {"Ba 5p": {"electrons_per_atom": 6.0, "centre_eV": -13.52, "lower_mark_eV": -13.7, "upper_mark_eV": -12.5}, "Pt 5d": {"electrons_per_atom": 9.2, "centre_eV": -3.25, "lower_mark_eV": -4.7, "upper_mark_eV": -1.7}, "Sn 5s": {"electrons_per_atom": 1.5, "centre_eV": -7.59, "lower_mark_eV": -9.6, "upper_mark_eV": -2.2}, "Sn 5p": {"electrons_per_atom": 2.9, "centre_eV": -3.13, "lower_mark_eV": -7.1, "upper_mark_eV": -0.5}, "Bi 6s": {"electrons_per_atom": 1.8, "centre_eV": -11.35, "lower_mark_eV": -12.6, "upper_mark_eV": -5.7}, "Bi 6p": {"electrons_per_atom": 3.6, "centre_eV": -3.46, "lower_mark_eV": -5.7, "upper_mark_eV": -0.5}}, "states_at_the_fermi_level_per_eV_per_atom": 0.45, "mean_states_per_eV_per_atom_in_ranges_from_the_fermi_level": {"−1.5 to 0 eV": 0.54, "−0.3 to 0 eV": 0.44, "0 to 0.3 eV": 0.46, "0 to 1.5 eV": 0.37}, "shares_at_the_fermi_level_percent": {"Pt 5d": 26, "Bi 6p": 24, "Ba 5d": 21, "Sn 5p": 17, "Sn 5s": 2, "Bi 6s": 1, "the rest": 9}, "states_at_the_fermi_level_per_eV_per_atom_of_its_element": {"Ba 5d": 0.46, "Pt 5d": 0.29, "Sn 5s": 0.036, "Sn 5p": 0.38, "Bi 6s": 0.032, "Bi 6p": 0.53}}, "structure": {"cell": {"a": 4.844, "b": 4.77, "c": 10.774, "beta": 91.86}, "sites": [["Ba", "2e", 0.235, 0.25, 0.2476], ["Pt", "2e", 0.2591, 0.25, 0.6145], ["Pt", "2e", 0.821, 0.25, 0.0047], ["Sn", "2e", 0.7514, 0.25, 0.5005], ["Bi", "2e", 0.3035, 0.25, 0.8761]], "relaxed_in": "r²SCAN+rVV10", "starting_structure": "a calculated one from the Open Quantum Materials Database"}, "ground_state": {"method": "r²SCAN+rVV10", "program": "our DFT code", "energy_above_hull_meV_per_atom": 11, "magnetic_order": "none"}, "notes_on_the_results": {"notes": ["Within 1.5 eV of the Fermi level the density of states, per eV and atom and averaged over about 0.1 eV, is highest (0.66) at the lower end of that range. Within 1.5 eV of the Fermi level it is lowest (0.19) at the upper end of that range.", "The remaining notes are on the crystal's structure and ground state.", "The crystal lies 11 meV per atom above another structure of this formula, one from OQMD in space group P2_1/m too but with its atoms arranged differently."]}, "run_times": {"this_property": ["Our DFT code, r²SCAN+rVV10 single point with density of states, 2 runs (10 atoms, 256 k-points, 1,176-point k-mesh for the density of states): 62 to 87 s each on 16 vCPUs.", "Of these, the runs added for the analysis of the shells (methods run: r²SCAN+rVV10) used 17 vCPU-minutes.", "Of these, the runs added for the analysis of the Fermi level (methods run: r²SCAN+rVV10) used 23 vCPU-minutes.", "A calculation may also rest on runs that weren't added for it."]}}